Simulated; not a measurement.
{"property": "how strain changes a hop's barrier", "host": "zinc-blende BN", "formula": "BN", "defect": "an interstitial Pt", "symbol": "Pt_i", "method": "Plane-wave PAW DFT, in a supercell of 256 sites with one k-point away from Γ, Gaussian smearing of 0.01 eV and no symmetry, at 0 K and without vibrations, dispersion or spin–orbit coupling. The starts are the lowest form and the highest saddle of the lowest path for long-range travel that a search with elastic bands had found in r²SCAN, without strain and with an older build. r²SCAN relaxed the atoms to 0.005 eV/Å without strain, and to 0.01 at each strain of the series. The saddle, to twice those forces, came from a minimum-mode search that tested its curvature and order once but not its ends, and was mostly followed by relaxations across that mode and our own Newton steps along it. HSE06 and PBEsol each moved the atoms again, without strain. Each method has its own lattice and elastic constants, and its cutoff's middle is 570 eV in r²SCAN, 510 eV in HSE06 and 510 eV in PBEsol. Each relaxed cell was searched for lower electronic states. A strained one starts from the unstrained structure and magnetic order, so another form may come lower under strain. Dipoles come from the stress less the perfect supercell's, averaged over the defect's own symmetry.", "known_error": "This kind missed its check against measurements. The main methods missed five measured migration volumes, all small, by 93% of their mean size on average. Only one was in a host with a gap, germanium, where r²SCAN has the right sign but over twice the size. No saddle's anisotropy was checked. A migration volume can depend on the supercell's size, mostly in oxides and Ge. In r²SCAN a larger supercell changed 13 of 77 migration volumes by over 10% and 0.5 Å³, with a median of 19% among those. Ten of them were among the 32 in oxides, and two among the five in Ge.", "definitions": "Strain and stress are positive in tension. The conventional cell's a lies along x and its b in the plane of x and y, and tensors are listed as xx, yy, zz, yz, xz and xy. The elastic dipole is minus the formation energy's slope in the strain, with the atoms' chemical potentials fixed. The relaxation volume is that energy's slope in the pressure, where 1 Å³ is 6.24 meV/GPa. It's the crystal's change of volume at a fixed number of sites. An atom's listed neighbours are only its nearest, and may leave out bonds that are over about a tenth longer. The barrier is the saddle's energy over the lowest form's, which needn't lie beside it, and leaves out the defect's formation. The migration dipole is the saddle's less the mean over the lowest form's orientations, and a positive migration volume means that pressure raises the barrier. Under biaxial strain the crystal is a film on the named plane with a free face, and under uniaxial stress a bar along the named direction with free sides, both by linear elasticity. Slopes are for the printed orientation under each equivalent plane or direction. The series takes at each sign the one that lowers the energy most, as if the defect could turn, and does so for the form and the saddle separately, so it gives the easiest copy of this hop, which needn't be enough for long-range travel. The barrier's slopes hold only while a strain splits the lowest form's orientations by less than kT.", "notes": ["In its lowest form the added Pt has taken a site of N, and the lattice nearby has made room for the N that it ousted.", "This charge needn't be the stable one at a given Fermi level."], "host_crystal": {"space_group": "F-43m", "a_b_c_Å": {"r²SCAN": [3.61, 3.61, 3.61], "HSE06": [3.596, 3.596, 3.596], "PBEsol": [3.606, 3.606, 3.606]}, "volume_per_atom_Å3": {"r²SCAN": 5.88, "HSE06": 5.81, "PBEsol": 5.86}, "bulk_modulus_GPa": {"r²SCAN": 390, "HSE06": 404, "PBEsol": 386}, "elastic_constants_in_r²SCAN_GPa": {"C11": 823, "C12": 174, "C44": 467}, "band_gap_eV": {"r²SCAN": 5.0, "HSE06": 5.8, "PBEsol": 4.29}, "gap_under_pressure_meV_per_GPa": {"r²SCAN": 3.3, "HSE06": 3.3, "PBEsol": 2.7}}, "lowest_form": {"charge": 0, "net_spin_μB": 0, "structure_in_r²SCAN": {"point_group_within_0.04_Å": "m", "in_words": "One Pt has 4 B at 1.91 to 1.93 Å and 1 N at 2.17 Å, and lies 0.24 Å from a site of N, which in the perfect crystal has 4 neighbours at a mean 1.56 Å. One N has 1 N at 1.32 Å and 2 B at 1.45 Å, and lies 0.63 Å from a site of N, which in the perfect crystal has 4 neighbours at a mean 1.56 Å. One N has 1 N at 1.32 Å and 2 B at 1.36 to 1.37 Å, and lies 0.69 Å from a site of N, which in the perfect crystal has 4 neighbours at a mean 1.56 Å. The host's other largest moves are B by 0.61 Å.", "nearest_atoms_Å": ["Pt 0.02 1.08 1.08", "N -0.63 -0.38 -0.38", "N 0.61 -0.70 -0.70", "B 1.06 -1.60 -1.60", "B 1.37 0.11 0.11", "B -1.16 0.41 -1.47", "B -1.16 -1.47 0.41", "B -1.14 2.31 0.18", "B -1.14 0.18 2.31", "B 0.96 2.27 2.27"]}, "Bader_charges_and_volumes_in_r²SCAN": "Pt -1.02 e and 15.5 Å³; N -1.43 e and 7.5 Å³; N -1.61 e and 7.8 Å³; the perfect host's B +2.26 e and 1.5 Å³; the perfect host's N -2.26 e and 10.3 Å³", "elastic_dipole_eV": {"r²SCAN": [77.7, 50.7, 50.7, 2.6, -7.5, -7.5], "HSE06": [77.4, 50.9, 50.9, 3.4, -7.8, -7.8], "PBEsol": [73.9, 48.8, 48.8, 3.1, -7.3, -7.3]}, "relaxation_volume_Å3": {"r²SCAN": 24.5, "HSE06": 23.7, "PBEsol": 23.7}}, "saddle": {"charge": 0, "net_spin_μB": 0, "structure_in_r²SCAN": {"point_group_within_0.04_Å": "1", "in_words": "One Pt has 1 B at 1.77 Å, 2 N at 1.89 to 1.90 Å and 2 N at 2.07 to 2.19 Å, and lies 0.25 Å from a site of B, which in the perfect crystal has 4 neighbours at a mean 1.56 Å. One B lies between the sites, with 2 N at 1.50 to 1.54 Å, 1 N at 1.76 Å, 1 B at 1.77 Å and 1 Pt at 1.77 Å. One N has 4 B at 1.49 to 1.58 Å, and lies 0.42 Å from a site of N, which in the perfect crystal has 4 neighbours at a mean 1.56 Å. The host's other largest moves are N by 0.46 Å, N by 0.46 Å, N by 0.41 Å and B by 0.31 Å.", "nearest_atoms_Å": ["B 0.10 -0.51 0.65", "N -0.63 0.83 0.40", "Pt 0.54 -0.32 -1.05", "B -1.59 -0.12 1.02", "N -0.35 -1.15 1.93", "B 0.46 1.64 1.09", "B -1.34 1.56 -0.81", "N 1.60 -1.37 0.38", "N -0.68 -1.42 -1.98", "N 1.66 0.90 -1.97"]}, "Bader_charges_and_volumes_in_r²SCAN": "Pt -0.10 e and 13.4 Å³; B +1.87 e and 2.1 Å³; N -2.29 e and 9.2 Å³", "elastic_dipole_eV": {"r²SCAN": [56.6, 53.2, 61.1, 1.7, 1.4, 1.4], "HSE06": [56.8, 53.0, 61.2, 1.6, 1.2, 0.6], "PBEsol": [53.9, 50.6, 58.6, 1.4, 1.3, 0.7]}, "relaxation_volume_Å3": {"r²SCAN": 23.4, "HSE06": 22.6, "PBEsol": 22.6}}, "hop": {"largest_moves_between_its_ends": "B by (1.2, 1.2, -0.4) Å and Pt by (0.1, 0.1, -1.0) Å", "barrier_eV": {"r²SCAN": 4.34, "HSE06": 4.12, "PBEsol": 3.86}, "migration_dipole_eV": {"r²SCAN": [-3.1, -6.5, 1.5, 1.7, 1.4, 1.4], "HSE06": [-3.0, -6.8, 1.4, 1.6, 1.2, 0.6], "PBEsol": [-3.3, -6.6, 1.4, 1.4, 1.3, 0.7]}, "migration_volume_Å3": {"r²SCAN": -1.1, "HSE06": -1.1, "PBEsol": -1.2}, "slopes_of_the_barrier": {"meV_per_%_of_biaxial_strain": {"(0 0 1)": {"r²SCAN": 102, "HSE06": 104, "PBEsol": 105}, "(0 1 0)": {"r²SCAN": -11, "HSE06": -14, "PBEsol": -12}, "(1 0 0)": {"r²SCAN": 37, "HSE06": 40, "PBEsol": 36}}, "meV_per_%_of_strain_under_uniaxial_stress": {"[1 1 0]": {"r²SCAN": 37, "HSE06": 46, "PBEsol": 47}, "[1 -1 0]": {"r²SCAN": 65, "HSE06": 59, "PBEsol": 60}, "[1 0 -1]": {"r²SCAN": 9, "HSE06": 4, "PBEsol": 7}, "[0 1 1]": {"r²SCAN": 2, "HSE06": 4, "PBEsol": 5}, "[0 1 -1]": {"r²SCAN": 35, "HSE06": 36, "PBEsol": 32}, "[1 0 1]": {"r²SCAN": -20, "HSE06": -19, "PBEsol": -19}}}, "classical_rates_with_an_assumed_prefactor_of_1e13_per_s": {"at_400_°C": {"log10_of_hops_per_s": {"r²SCAN": -19.5, "HSE06": -17.8, "PBEsol": -15.9}, "factor_at_1_GPa_of_pressure": {"r²SCAN": 1.1, "HSE06": 1.1, "PBEsol": 1.1}, "range_of_the_methods_in_decades": 3.6}}}, "agreement_of_the_methods": "Each of the defect's volumes and slopes has 3 methods. Of the 11 that aren't close to zero, they agree on every sign, and their range is a median 10% of the largest size.", "series_in_r²SCAN": {"hydrostatic_pressure": {"volume_change_%": [-1.5, 0.0, 1.5], "pressure_GPa": [6.04, 0.0, -5.69], "lowest_form": {"change_in_formation_energy_meV": [908, 0, -883], "mean_distance_from_Pt_to_its_4_nearest_B_Å": [1.912, 1.919, 1.926]}, "saddle": {"change_in_formation_energy_meV": [868, 0, -842], "mean_distance_from_Pt_to_its_1_nearest_B_Å": [1.764, 1.769, 1.774]}, "barrier_eV": [4.303, 4.344, 4.384]}, "biaxial_strain_on_(0 0 1)_unless_another_is_named": {"strain_%": [-2.0, -1.0, 0.0, 1.0, 2.0], "stress_GPa": [-19.91, -9.59, 0.0, 8.9, 17.17], "volume_change_per_unit_strain": 1.58, "lowest_form": {"plane": ["(1 0 0)", "(1 0 0)", null, "(0 0 1)", "(0 0 1)"], "change_in_formation_energy_meV": [1396, 692, 0, -1057, -2090], "mean_distance_from_Pt_to_its_4_nearest_B_Å": [1.904, 1.911, 1.919, 1.927, 1.934]}, "saddle": {"plane": ["(0 0 1)", "(0 0 1)", null, "(0 1 0)", "(0 1 0)"], "change_in_formation_energy_meV": [1730, 852, 0, -939, -1854], "mean_distance_from_Pt_to_its_1_nearest_B_Å": [1.771, 1.769, 1.769, 1.777, 1.785]}, "barrier_eV": [4.678, 4.504, 4.344, 4.462, 4.58]}, "uniaxial_stress_along_[1 1 0]_unless_another_is_named": {"strain_%": [-1.0, 0.0, 1.0], "stress_GPa": [-9.6, 0.0, 8.99], "volume_change_per_unit_strain": 0.79, "lowest_form": {"direction": ["[0 1 -1]", null, "[1 -1 0]"], "change_in_formation_energy_meV": [319, 0, -605], "mean_distance_from_Pt_to_its_4_nearest_B_Å": [1.916, 1.919, 1.923]}, "saddle": {"direction": ["[1 -1 0]", null, "[1 0 1]"], "change_in_formation_energy_meV": [426, 0, -495], "mean_distance_from_Pt_to_its_1_nearest_B_Å": [1.771, 1.769, 1.774]}, "barrier_eV": [4.451, 4.344, 4.454]}}, "run_times": ["r²SCAN relaxation and search for lower states of the perfect supercell, in the DFT code (256 atoms): 100 s on 8 vCPUs (AMD EPYC).", "r²SCAN relaxation and search for lower states, in the DFT code (257 atoms): 216 s on 8 vCPUs (AMD EPYC 9755).", "r²SCAN relaxations and searches for lower states under strain of the perfect supercell, in the DFT code, 7 runs (256 atoms): 153 to 431 s each on 8 vCPUs (AMD EPYC).", "r²SCAN relaxations and searches for lower states under strain, in the DFT code (257 atoms): 1,348 s on 8 vCPUs (AMD EPYC 9755).", "r²SCAN saddle search and search for lower states, in the DFT code (257 atoms): 794 s on 8 vCPUs (AMD EPYC 9755).", "r²SCAN saddle searches and searches for lower states under strain, in the DFT code (257 atoms): 2,057 s on 8 vCPUs (AMD EPYC 9755).", "HSE06 relaxation and search for lower states of the perfect supercell, in the DFT code (256 atoms): 29 s on one H200.", "HSE06 relaxation and search for lower states, in the DFT code (257 atoms): 29 s on one H100.", "HSE06 saddle search and search for lower states, in the DFT code (257 atoms): 39 s on one H100.", "PBEsol relaxation and search for lower states of the perfect supercell, in the DFT code (256 atoms): 63 s on 8 vCPUs (AMD EPYC).", "PBEsol relaxation and search for lower states, in the DFT code (257 atoms): 109 s on 8 vCPUs (AMD EPYC 9755).", "PBEsol saddle search and search for lower states, in the DFT code (257 atoms): 177 s on 8 vCPUs (AMD EPYC 9755)."]}